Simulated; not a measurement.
{"formula": "BiTeI", "space_group": "P3m1", "property": "the optical frequencies, with the atoms that move in each", "method": {"name": "lattice dynamics at Γ, starting from the crystal as relaxed in vdW-DF-cx", "program": "VASP 6.6.1", "run_in": "vdW-DF-cx", "as_run": ["VASP calculated the vibrations at Γ from displacements in vdW-DF-cx, for the relaxed crystal."], "in_general": "The harmonic frequencies at the zone centre of the primitive cell are calculated in the ground state's own method and magnetic order, for a metal or an insulator. They leave out the longitudinal shift, anharmonicity and the rest of the zone, so they can't show that a crystal is stable. Against 15 or more crystals' measurements, r²SCAN's and HSE06's highest frequency was typically 2 or 3% off, more if soft. Our DFT code gives the force constants, or VASP the forces on displaced atoms, from which our own scripts take them. The scripts impose the crystal's symmetry and the acoustic sum rule, and find the modes.", "caveats": ["It is sometimes given in P3, a subgroup of this structure's P3m1."]}, "notes": ["VASP calculated the vibrations at Γ from displacements in vdW-DF-cx, for the relaxed crystal."], "values": {"lowest_optical_vibration_at_Γ_in_cm⁻¹": 63, "highest_vibration_at_Γ_without_the_longitudinal_shift_in_cm⁻¹": 151}, "structure": {"cell": {"a": 4.336, "c": 6.868}, "sites": [["Bi", "1a", 0, 0, 0], ["Te", "1b", "1/3", "2/3", 0.2509], ["I", "1c", "2/3", "1/3", 0.6929]], "relaxed_in": "vdW-DF-cx", "starting_structure": "a calculated one from the Materials Project"}, "notes_on_the_results": {"notes": ["Optical vibrations at Γ in cm⁻¹, each with the element that has the largest share of its kinetic energy: 63 (×2, 67% I), 97 (71% I), 108 (×2, 72% Te), 151 (52% Te). In a polar crystal these are the transverse frequencies.", "Each element's frequency in cm⁻¹, if one of its atoms moved in every primitive cell, all in step, with the other atoms held, as a root mean square over sites and directions: Bi 80, Te 101 and I 68. The root mean square of all the frequencies at Γ, with the three acoustic ones as zero, is 84 cm⁻¹."]}, "run_times": {"this_calculation": ["VASP, vdW-DF-cx forces in one displaced cell for Γ phonons, 6 runs (3 atoms, 240 k-points): 40 to 70 s each on 16 vCPUs, summing to 5.4 min."]}}